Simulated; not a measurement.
{"step": "RuO2* → RuO* + O*", "covered_by": "CO*, 4 in the cell, or 3.9 a nm²", "face": "Ru(0001)", "about": "Part of a network of reactions for the thermal atomic layer deposition of Ru on itself. The slab was cut from the crystal at rev-vdW-DF2's lattice (a = 2.711, c = 4.276 Å), and is 6.4 Å thick, with its lowest 50% of atoms held. In rev-vdW-DF2's tests of this slab with Cl, CO and an adatom, a finer k-mesh than the energies' moved an energy of adsorption by up to 0.01 eV (0.5%), a wider cell (where the site was the same) by 0.01 eV (0.6%), and more held layers by 0.07 eV (3.3%), where the percentages are of those energies' mean size.", "method": "Plane-wave PAW DFT in our DFT code. rev-vdW-DF2 made the structures and vibrations, from starts that learned potentials proposed, and r²SCAN+rVV10, optB88-vdW and RPBE are single points on those structures. optB88-vdW is close kin to rev-vdW-DF2, so their agreement shows little. RPBE has no dispersion, so it binds large fragments too weakly, to the slab and to each other. A star marks what is adsorbed. Energies are electronic, with no zero-point energy unless they say so. PET-MAD ran with D3 dispersion. The slab is Ru64, with its lowest 32 atoms held, in a cell of 1.02 nm² by 22.5 Å, with a dipole correction. Its k-mesh is 2×2 shifted for structures and 3×3 shifted for energies, which are extrapolated from a Gaussian smearing of 0.2 eV. Each energy had a search for lower electronic states. rev-vdW-DF2's also tested for a magnet, and the other methods have spin only where it found one. In a bond or a structure the slab's atoms are marked (s) and the layer's (l), and z is from the slab's highest atom under the layer alone. Atoms count as bonded within 1.22 times the sum of their covalent radii plus 0.1 Å, and hollows of different stacking aren't told apart. Wavenumbers are with the slab held still, so by the reduced mass the stretch of a bond to one of its atoms is too low, by up to about half where that atom is much the lighter. The layer is held still too, so the stretch of a heavy atom's bond to one of its light atoms can be several times too low. The layer's copies are spectators, and whatever the equation names is added to them. Every structure has that same count, which stay whole on the slab but are arranged anew, and its energy is taken against the layer alone, as its own search arranged it, which needn't be the lowest way. What is added can squeeze the spectators into the rest of a small cell, which can cost more than on a wide face at this coverage. Only a metal atom that is added, bare or in a complex, may bond to spectators, and not if one of its ligands is their like. Any other bond to one counts as another species, and so as another step. Whether such a layer would form, or last at a process's temperature, isn't tested here. Each reactant and product is at its lowest found, in a cell of its own with the whole layer.", "the_layer_alone_in_rev-vdW-DF2": {"copies_by_their_bonds": {"C to 1 Ru": 4}}, "search": "The learned potential PET-MAD began 18 scans and 40 guesses with the bonds half made, tried tops in 80 further arrangements of the spectators, and refined the lowest. A further search put DFT's top on the clean face among the spectators. DFT tried only the lowest few paths, and a lower one may exist. Moves between sites, of the spectators too, are taken to be faster than the step.", "known_errors": ["Against 15 barriers of small molecules on Ru, Rh, Ir and NiAl, derived from measurements (three are those of functionals that match molecular beams, one of them RPBE), the mean absolute error was 0.41 eV (46% of the mean size) in rev-vdW-DF2, 0.50 (55%) in r²SCAN+rVV10, 0.35 (39%) in optB88-vdW and 0.16 (18%) in RPBE. On average rev-vdW-DF2 put the 7 from the gas 0.56 eV (77%) too low, the 5 splittings on the surface 0.29 eV (31%) too low and the 3 recombinations 0.28 eV (22%) too high. In rev-vdW-DF2, 29 differences between them of over 0.2 eV (0.87 on average) were 58% off, and 86% had the right sign. So rev-vdW-DF2 missed our pass mark (0.2 eV and 25%, with differences under 50% off and 85% right in sign). RPBE met it. Trends between faces are barely tested. No measured case had a halogen, a precursor or a large ligand, or was on Mo or a silicide.", "In all 26 whole reactions that were checked against tabulated enthalpies (of metal halides, carbonyls and RuO₄), all four methods put the way from the gaseous precursor to the film too far uphill, by a mean 1.6 to 1.9 eV a molecule (47% to 57% of the mean size). Their spread doesn't show this error, and how it's shared among the steps is unknown.", "That check is of clean faces. Among spectators only two values were checked, water's binding among O on Ru and CO's barrier to burning among O on Rh (with 0.44 of a layer, against the measured 0.5), and the mean absolute error was 0.18 eV (20% of the mean size) in rev-vdW-DF2, 0.33 (37%) in r²SCAN+rVV10, 0.18 (21%) in optB88-vdW and 0.27 (30%) in RPBE. These are too few for a pass.", "A lower arrangement may exist. A fragment that is no step's reactant has seldom had such a start.", "Of 161 random states and tops on covered faces, a search twice as long from another seed found one lower by over 0.1 eV for 29 (18%), by 1.12 eV at most, and only a higher one for 25. It found one for 1 of the 2 that had none.", "In 14 random cases with no spin in the narrower cells, VASP's r²SCAN+rVV10 gave the saddles' heights over their two ends within 0.008 eV of this program's on average (1.0% of their mean size), and 0.04 eV at worst."], "outcome": "The top is a saddle that was converged on DFT's forces, with a negative curvature along its mode. DFT relaxations from its two sides gave the structures before and after it. Those could stop at 0.05 eV/Å, so either may be a shelf and no true minimum.", "top_above_the_reactants_eV": {"covered": {"rev-vdW-DF2": 0.5, "r²SCAN+rVV10": 0.5, "optB88-vdW": 0.5, "RPBE": 0.61, "range": "0.11 eV, 21% of their mean size (0.00 eV without RPBE)"}, "clean": {"rev-vdW-DF2": 0.2, "r²SCAN+rVV10": 0.19, "optB88-vdW": 0.2, "RPBE": 0.21}}, "top_above_the_free_molecule_eV": {"covered": {"rev-vdW-DF2": -4.31, "r²SCAN+rVV10": -4.7, "optB88-vdW": -4.26, "RPBE": -2.62, "range": "2.08 eV, 52% of their mean size (0.44 eV without RPBE)", "signs": "agree"}, "clean": {"rev-vdW-DF2": -4.83, "r²SCAN+rVV10": -5.32, "optB88-vdW": -4.76, "RPBE": -3.33}}, "top_above_the_products_eV": {"covered": {"rev-vdW-DF2": 1.07, "r²SCAN+rVV10": 1.17, "optB88-vdW": 0.96, "RPBE": 0.79, "range": "0.38 eV, 38% of their mean size (0.21 eV without RPBE)"}, "clean": {"rev-vdW-DF2": 0.62, "r²SCAN+rVV10": 0.6, "optB88-vdW": 0.61, "RPBE": 0.92}}, "reaction_energy_eV": {"covered": {"rev-vdW-DF2": -0.56, "r²SCAN+rVV10": -0.67, "optB88-vdW": -0.46, "RPBE": -0.18, "range": "0.49 eV, 105% of their mean size (0.21 eV without RPBE)", "signs": "agree"}, "clean": {"rev-vdW-DF2": -0.41, "r²SCAN+rVV10": -0.41, "optB88-vdW": -0.41, "RPBE": -0.72}}, "rise_of_the_top_from_the_clean_face_eV": {"rev-vdW-DF2": 0.52, "r²SCAN+rVV10": 0.61, "optB88-vdW": 0.5, "RPBE": 0.71, "range": "0.21 eV, 36% of their mean size (0.11 eV without RPBE)", "signs": "agree"}, "rates": {"about": "By transition-state theory, at kT/h over the highest in free energy of the top and the two sides, with no tunnelling, diffusion or count of equivalent paths. Where two fragments meet, a constant is per site, and is to be multiplied by both coverages. The adsorbate's atoms vibrate harmonically on a rigid slab, with imaginary modes and those under 50 cm⁻¹ raised to that, which understates the entropy of what is loosely bound. They leave out the layer's own vibrations and the entropy of its arrangements.", "°C": [200, 300, 400], "forward": {"rev-vdW-DF2_zero_point_change_to_the_top_eV": -0.01, "rev-vdW-DF2_prefactor_over_the_top_at_300_°C_per_s": "3.4e+12", "log10_rate_constant_per_s": {"rev-vdW-DF2": [7.3, 8.2, 8.9], "r²SCAN+rVV10": [7.4, 8.3, 8.9], "optB88-vdW": [7.3, 8.3, 8.9], "RPBE": [6.2, 7.3, 8.1], "range": [1.2, 1.0, 0.8], "range_without_RPBE": [0.1, 0.1, 0.0]}}, "backward": {"rev-vdW-DF2_zero_point_change_to_the_top_eV": -0.03, "rev-vdW-DF2_prefactor_over_the_top_at_300_°C_per_s": "1.2e+13", "log10_rate_constant_per_s": {"rev-vdW-DF2": [2.0, 4.0, 5.3], "r²SCAN+rVV10": [0.9, 3.1, 4.6], "optB88-vdW": [3.1, 4.9, 6.1], "RPBE": [4.9, 6.4, 7.4], "range": [4.0, 3.3, 2.8], "range_without_RPBE": [2.2, 1.8, 1.5]}}, "from_the_gas": {"about": "Of an ideal gas that is trapped at every collision, and then either leaves or takes this step, on 15 sites a nm². It assumes a free way to where the path begins, which may be a ready hole in the layer, so the real chance may be orders of magnitude lower.", "collisions_per_site_and_s_at_10_Pa": [7000.0, 6400.0, 5900.0], "log10_chance_per_collision_if_the_way_in_is_free": {"rev-vdW-DF2": [0.0, 0.0, 0.0], "r²SCAN+rVV10": [0.0, 0.0, 0.0], "optB88-vdW": [0.0, 0.0, 0.0], "RPBE": [0.0, 0.0, 0.0], "range": [0.0, 0.0, 0.0], "range_without_RPBE": [0.0, 0.0, 0.0]}}}, "in_rev-vdW-DF2": {"apart": {"RuO2*": "Ru to 4 Ru; O to 1 Ru (×2)", "RuO*": "Ru to 3 Ru; O to 2 Ru; Ru to a spectator's O", "O*": "O to 3 Ru"}, "along_the_path": {"before": {"eV_against_the_top_on_the_structures_mesh": -0.47, "parting_Ru1–O3_Å": 2.02, "bonded": "Ru to 3 Ru; O to 2 Ru (×2)"}, "top": {"eV_against_the_top_on_the_structures_mesh": 0.0, "parting_Ru1–O3_Å": 2.78, "bonded": "Ru to 3 Ru; O to 1 Ru; O to 3 Ru"}, "after": {"eV_against_the_top_on_the_structures_mesh": -0.09, "parting_Ru1–O3_Å": 3.26, "bonded": "Ru to 4 Ru; O to 1 Ru; O to 3 Ru"}}, "at_the_top": {"bonds_to_the_slab_Å": {"Ru1–Ru(s)": [2.33, 2.58, 2.59], "O2–Ru(s)": [1.96], "O3–Ru(s)": [2.0, 2.02, 2.08]}, "own_bonds_Å": {"Ru1–O2": 1.88}, "bader_charge_e": -1.23, "bader_charges_e": {"Ru1": 0.45, "O2": -0.8, "O3": -0.88}, "work_function_eV": {"the_layer_alone": 5.94, "with_it": 5.67}, "wavenumbers_cm-1": "128i 105 130 196 242 366 410 457 560", "to_the_nearest_spectators_Å": ["O2–C(l) 2.94", "O3–C(l) 3.22", "O2–C(l) 3.61"], "structure_Å": "Ru1 0.00 0.00 1.77; O2 0.54 -1.80 1.72; O3 -1.07 2.50 1.19; Ru(s) -1.22 -0.60 -0.12; Ru(s) 0.34 1.80 -0.05; Ru(s) 1.74 -0.54 -0.08; Ru(s) 0.32 -2.80 0.05; Ru(s) -2.50 1.82 -0.07; Ru(s) -1.05 4.15 -0.08; C(l) 3.23 -2.96 1.87; C(l) 1.53 4.28 1.86; C(l) -0.72 -5.19 1.85"}}, "doubts": ["The barrier to getting through the layer from the gas has no estimate here, and may be what limits this step."], "run_times": ["a search for a fragment's layers with the learned potential PET-MAD (104 atoms): 2,716 s on 16 vCPUs (AMD EPYC).", "anneals by molecular dynamics, and relaxations with a learned potential, and not DFT (72 atoms): 202 s on one shared H100.", "relaxations with a learned potential, and not DFT (72 atoms): 1 s on one shared H100.", "rev-vdW-DF2 relaxation of a slab in our DFT code, 4 runs (72 atoms): 74 to 137 s each on 16 vCPUs (AMD EPYC).", "rev-vdW-DF2 single point on a slab in our DFT code, with a search for lower electronic states, 3 runs (72 to 75 atoms): 20 to 300 s each on 16 vCPUs (AMD EPYC, Intel Xeon).", "a search for a fragment's poses with the learned potential PET-MAD (67 atoms): 90 s on 16 vCPUs (AMD EPYC).", "a search for a step's saddles with the learned potential PET-MAD, 4 runs (67 to 75 atoms): 546 to 2,382 s each on 16 vCPUs (AMD EPYC, Intel Xeon).", "a search for a fragment's poses among spectators with the learned potential PET-MAD (75 atoms): 262 s on 16 vCPUs (Intel Xeon).", "rev-vdW-DF2 search for a saddle and its ends in our DFT code, with the learned potential PET-MAD choosing the steps, 3 runs (75 atoms): 354 to 1,194 s each on 16 vCPUs (Intel Xeon).", "r²SCAN+rVV10 single point on a slab in our DFT code, with a search for lower electronic states, 2 runs (72 to 75 atoms): 102 to 149 s each on 16 vCPUs (AMD EPYC).", "optB88-vdW single point on a slab in our DFT code, with a search for lower electronic states, 2 runs (72 to 75 atoms): 41 to 64 s each on 16 vCPUs (AMD EPYC).", "RPBE single point on a slab in our DFT code, with a search for lower electronic states, 2 runs (72 to 75 atoms): 32 to 55 s each on 16 vCPUs (AMD EPYC).", "rev-vdW-DF2 force constants of an adsorbate by finite differences in our DFT code (75 atoms): 376 s on 16 vCPUs (Intel Xeon)."]}